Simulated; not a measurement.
{"material": "amorphous SiO₂/largely crystalline HfO₂ with an oxide layer of 50% In and 50% La, at 10.9×10¹⁴ cations/cm²", "family": "thinner and thicker dipole layers between amorphous silica and largely crystalline hafnia", "design": {"dopant": "In", "codopant": "La", "share": 50, "cations": 12}, "added_cations_1e14_per_cm2": {"In": 5.44, "La": 5.44}, "method": "Learned potentials made this structure. NEP89 quenched the two films, and PET-MAD relaxed them, and then, with every mass set to 25 u, melted the middle of the stack at 5000 K, held it at 3200 K for 4.5 ps, cooled it to 1400 K in 9 ps and then to 100 K, and relaxed it. r²SCAN at 500 eV (PAW, Γ point, dipole correction) then relaxed it for up to 12 steps, towards 0.12 eV/Å. Atoms tagged 0 stayed where the potentials put them, and those tagged 2 moved as one body. The undoped stacks' and crystalline oxides' values were calculated beforehand in the DFT code, with the same PAW files. A threshold shift is the vacuum step of a blank, which is the same stack with a layer of HfO₂, less this stack's. The blank's layer has as many cations as this one. What HSE06 adds to the blank is taken from a blank with eight. No cell was tested for whether bonds still join the silica to the hafnia.", "check_against_measurements": "At this dose the method failed its check. With La, Al and Y, mean shifts from the blank were 0.37 V off, where predicting no shift gives 0.29, though the three came out in the measured order. From the stack with no layer, which wasn't the check's zero, they were 0.20 V off. The measured values were interpolated or scaled from other doses, and the other elements and quantities are unchecked at this one. No measured shift was compared for In. Measured with La alone, in other stacks: −55 mV for each 10¹⁴/cm² (Suarez-Segovia et al., IEEE Electron Device Letters), and −0.35 V from a cap of unknown dose (Sato et al., VLSI Symposium 2008).", "limits": "There is no silicon channel, gate metal or fixed charge, and the layer was put at the interface by hand. The potentials have no explicit long-range electrostatics. PET-MAD's energies favour large dipoles more than r²SCAN's do, so it probably exaggerates differences between layers. The slab's free faces can set its gap. The melt's height is fixed by an assumed volume for each oxide, which the added thickness mostly repeats.", "note": "This is one small glass. Its step scatters from glass to glass by 0.6 to 1.2 V, depending on the layer, so only the mean of many is a prediction. A state's shares are as the DFT code divides it among the atoms, and another division would give other shares.", "zero_of_the_shifts": "The blank only adds HfO₂ to HfO₂, which should shift nothing, yet its vacuum step lies 0.41 ± 0.05 V from that of the stack with no layer, for an unknown cause. So the zero of these shifts is unsure by about that much, and those from the blank were mostly more negative than the measured ones.", "threshold_shift_of_all_cells_V": {"mean": -0.712, "standard_error": 0.066, "cells": 126, "mean_from_the_stack_with_no_layer": -0.309}, "r2SCAN": {"vacuum_step_hafnia_less_silica_eV": -0.898, "slab_gap_eV": 3.09, "highest_filled_state_shares": {"O": 0.92, "Si": 0.0, "Hf": 0.02, "La": 0.02, "In": 0.03}, "lowest_empty_state_shares": {"O": 0.57, "Si": 0.03, "Hf": 0.04, "La": 0.04, "In": 0.31}, "threshold_shift_V": -0.652, "largest_force_left_eV_per_angstrom": 0.102, "dopants": {"In": {"effective_coordination_number": 5.02, "oxygen_bond_angstrom": 2.146, "share_of_its_oxygens_on_Si": 0.24, "share_of_its_oxygens_on_Hf": 0.72}, "La": {"effective_coordination_number": 5.3, "oxygen_bond_angstrom": 2.425, "share_of_its_oxygens_on_Si": 0.36, "share_of_its_oxygens_on_Hf": 0.64}}, "Si_O_Si_bridges": 43, "oxygens_on_one_Si": 11, "O_O_bonds": 0}, "structure_from_the_learned_potentials": {"cell_angstrom": [10.5, 10.5, 30.0], "elements": "O Si Si O O O Si O O O O Si O Si Si O Si Si O O O Si Si O O O O O O O O O Si O O O Si Si O O O Si O O O O Si O Si O Si O O O O Si O O Si Si O O Si Si O O Si O Si O O O Hf O O Hf O O Hf O O O Hf Hf Hf O O Hf O O Hf O O Hf O O O Hf O O O O O O Hf Hf O O O O O O O O O O O Hf Hf O O O O O O Hf Hf O O Hf O O Hf Hf Hf O O O O Hf O Hf Hf Hf La O O O In In O La La O O O O In La O La In In O O In O O O O O O La O", "tags": "110111100111101011111011101101111001010000000011000001100111110010010000122122112221122122111222111111122111211212221221112122122211222221111221111111111111111111111111111111", "positions_angstrom": [[9.604, 0.942, 10.36], [1.802, 8.07, 9.2], [0.545, 3.571, 8.66], [10.462, 2.147, 16.734], [0.29, 4.263, 10.109], [5.698, 1.768, 10.748], [2.534, 1.691, 10.088], [4.433, 6.752, 5.074], [5.133, 9.379, 5.569], [5.557, 9.657, 10.276], [4.856, 5.49, 9.305], [9.417, 7.776, 10.438], [6.719, 9.526, 12.741], [8.955, 9.348, 6.71], [5.39, 9.122, 11.798], [5.259, 4.156, 5.129], [5.23, 4.141, 16.282], [7.373, 0.228, 13.672], [1.985, 0.613, 11.206], [3.871, 1.147, 9.413], [9.402, 7.273, 11.98], [8.358, 6.497, 7.964], [2.546, 9.632, 11.627], [5.903, 3.967, 12.143], [2.558, 3.058, 11.138], [4.256, 7.725, 7.511], [8.769, 6.544, 9.549], [8.117, 2.804, 11.551], [6.817, 6.023, 7.887], [0.106, 2.583, 12.124], [7.898, 10.0, 15.055], [1.884, 6.288, 14.765], [5.547, 0.558, 9.379], [9.848, 2.943, 7.686], [9.446, 10.3, 7.924], [0.972, 10.223, 19.04], [4.066, 5.213, 5.508], [1.08, 3.745, 11.489], [5.896, 3.523, 7.54], [5.955, 1.586, 5.614], [10.474, 4.151, 5.397], [6.244, 3.152, 5.994], [1.408, 8.662, 7.747], [2.59, 8.597, 5.506], [10.284, 9.016, 5.784], [8.441, 7.936, 7.284], [6.58, 3.065, 11.0], [8.565, 9.098, 10.131], [6.064, 0.06, 6.228], [7.864, 3.404, 5.807], [1.165, 8.214, 6.214], [2.559, 4.74, 5.06], [1.379, 4.453, 7.563], [7.266, 0.76, 9.218], [1.639, 8.788, 12.629], [1.242, 4.994, 6.011], [0.971, 6.608, 6.043], [2.486, 6.604, 9.066], [9.307, 1.696, 11.744], [8.679, 0.042, 9.355], [4.027, 9.961, 12.326], [7.012, 4.078, 9.785], [9.262, 3.897, 6.472], [3.867, 6.323, 8.3], [2.767, 8.921, 10.17], [5.434, 0.229, 7.728], [4.122, 8.143, 5.913], [0.436, 7.913, 10.011], [6.134, 4.733, 8.601], [9.126, 5.378, 7.114], [7.634, 10.082, 6.071], [3.843, 5.244, 7.106], [5.335, 7.428, 17.185], [5.646, 7.734, 23.124], [5.645, 10.457, 22.93], [0.054, 3.329, 18.338], [9.146, 7.733, 23.122], [7.398, 5.247, 24.885], [2.019, 10.464, 20.818], [9.169, 6.596, 19.426], [9.148, 10.457, 22.93], [0.395, 2.806, 24.935], [9.146, 3.954, 24.512], [9.292, 5.224, 20.871], [0.108, 7.978, 19.545], [3.895, 5.248, 24.885], [9.144, 2.483, 23.122], [2.375, 9.504, 17.724], [3.895, 8.056, 24.937], [7.395, 2.806, 24.94], [9.47, 0.171, 20.733], [0.537, 1.297, 21.354], [0.603, 8.144, 17.544], [9.147, 9.203, 24.514], [0.396, 8.056, 24.936], [0.396, 10.498, 24.887], [0.357, 6.51, 21.341], [2.113, 5.428, 20.727], [3.573, 0.62, 17.421], [9.419, 7.063, 14.777], [8.474, 3.956, 19.46], [8.982, 9.316, 19.34], [3.59, 4.166, 20.257], [0.395, 5.248, 24.885], [2.146, 3.953, 24.511], [8.445, 5.29, 15.61], [3.32, 9.331, 19.735], [4.562, 5.619, 16.415], [7.396, 10.496, 24.887], [3.682, 1.232, 21.046], [2.349, 2.595, 14.529], [9.147, 5.207, 22.927], [5.597, 1.093, 19.13], [2.146, 10.456, 22.93], [5.646, 5.208, 22.929], [5.646, 2.483, 23.124], [7.575, 0.999, 21.075], [5.646, 3.954, 24.512], [7.395, 6.619, 23.411], [3.352, 7.859, 17.079], [1.45, 4.369, 16.802], [0.429, 9.143, 21.202], [2.146, 2.482, 23.122], [7.34, 5.985, 21.286], [3.896, 2.807, 24.938], [3.895, 1.367, 23.413], [5.462, 5.282, 20.726], [7.396, 8.055, 24.939], [2.145, 5.207, 22.928], [2.146, 9.203, 24.512], [9.49, 1.64, 19.251], [5.82, 9.137, 18.043], [0.395, 6.618, 23.411], [5.647, 9.204, 24.514], [0.394, 1.368, 23.412], [2.145, 7.734, 23.12], [3.896, 10.497, 24.888], [7.059, 5.961, 14.003], [3.899, 6.482, 21.307], [3.995, 2.442, 19.277], [0.5, 4.195, 20.239], [7.395, 1.368, 23.413], [3.895, 6.619, 23.411], [7.401, 2.146, 19.355], [5.765, 0.572, 16.669], [5.166, 7.564, 12.075], [1.179, 4.946, 12.541], [9.452, 4.856, 17.237], [7.682, 5.609, 18.341], [7.5, 7.982, 14.735], [1.773, 6.574, 19.173], [5.489, 9.697, 20.323], [8.289, 5.183, 12.293], [2.029, 2.493, 18.625], [1.44, 2.231, 9.022], [7.623, 1.412, 17.505], [4.638, 3.014, 17.284], [0.556, 7.298, 13.482], [9.656, 0.021, 17.183], [5.79, 6.292, 18.964], [4.61, 6.255, 13.905], [1.798, 6.41, 16.997], [2.094, 1.889, 16.499], [8.733, 0.758, 12.927], [9.45, 4.32, 14.196], [1.061, 4.237, 14.683], [6.857, 4.272, 16.534], [1.348, 10.381, 16.252], [4.917, 3.834, 14.712], [6.192, 1.236, 14.075], [5.454, 8.045, 15.201], [7.411, 6.922, 16.673], [4.289, 2.304, 13.14], [5.922, 3.493, 19.904]]}, "structure_after_r2SCAN": {"cell_angstrom": [10.5, 10.5, 30.0], "elements": "O Si Si O O O Si O O O O Si O Si Si O Si Si O O O Si Si O O O O O O O O O Si O O O Si Si O O O Si O O O O Si O Si O Si O O O O Si O O Si Si O O Si Si O O Si O Si O O O Hf O O Hf O O Hf O O O Hf Hf Hf O O Hf O O Hf O O Hf O O O Hf O O O O O O Hf Hf O O O O O O O O O O O Hf Hf O O O O O O Hf Hf O O Hf O O Hf Hf Hf O O O O Hf O Hf Hf Hf La O O O In In O La La O O O O In La O La In In O O In O O O O O O La O", "tags": "110111100111101011111011101101111001010000000011000001100111110010010000122122112221122122111222111111122111211212221221112122122211222221111221111111111111111111111111111111", "positions_angstrom": [[9.616, 1.07, 10.318], [1.82, 8.094, 9.2], [0.545, 3.571, 8.66], [10.529, 2.62, 16.477], [0.318, 4.305, 10.083], [5.786, 1.786, 10.737], [2.583, 1.772, 10.044], [4.433, 6.752, 5.074], [5.133, 9.379, 5.569], [5.624, 9.727, 10.218], [4.859, 5.489, 9.308], [9.417, 7.876, 10.397], [6.761, 9.741, 12.705], [8.955, 9.348, 6.71], [5.468, 9.242, 11.749], [5.259, 4.156, 5.129], [5.198, 4.542, 16.115], [7.39, 0.499, 13.597], [2.045, 0.693, 11.155], [3.941, 1.265, 9.383], [9.352, 7.421, 11.944], [8.358, 6.497, 7.964], [2.601, 9.718, 11.57], [5.916, 4.05, 12.008], [2.609, 3.151, 11.052], [4.256, 7.725, 7.511], [8.757, 6.614, 9.55], [8.186, 2.949, 11.544], [6.817, 6.023, 7.887], [0.201, 2.674, 12.115], [7.841, 10.32, 15.021], [1.794, 6.578, 14.671], [5.586, 0.633, 9.35], [9.848, 2.943, 7.686], [9.446, 10.3, 7.924], [0.936, 10.633, 18.82], [4.066, 5.213, 5.508], [1.142, 3.855, 11.465], [5.896, 3.523, 7.54], [5.955, 1.586, 5.614], [10.474, 4.151, 5.397], [6.244, 3.152, 5.994], [1.408, 8.662, 7.747], [2.59, 8.597, 5.506], [10.284, 9.016, 5.784], [8.441, 7.936, 7.284], [6.656, 3.087, 10.958], [8.571, 9.205, 10.117], [6.064, 0.06, 6.228], [7.864, 3.404, 5.807], [1.165, 8.214, 6.214], [2.559, 4.74, 5.06], [1.379, 4.453, 7.563], [7.299, 0.874, 9.13], [1.705, 8.882, 12.585], [1.242, 4.994, 6.011], [0.971, 6.608, 6.043], [2.496, 6.62, 9.079], [9.38, 1.847, 11.711], [8.696, 0.142, 9.333], [4.078, 10.004, 12.268], [7.074, 4.094, 9.729], [9.262, 3.897, 6.472], [3.867, 6.323, 8.3], [2.798, 8.978, 10.12], [5.434, 0.229, 7.728], [4.122, 8.143, 5.913], [0.448, 7.967, 10.008], [6.134, 4.733, 8.601], [9.126, 5.378, 7.114], [7.634, 10.082, 6.071], [3.843, 5.244, 7.106], [5.297, 7.847, 17.066], [5.669, 8.247, 22.898], [5.668, 10.97, 22.705], [0.075, 3.754, 18.15], [9.169, 8.246, 22.897], [7.421, 5.76, 24.66], [2.015, 11.014, 20.57], [9.198, 7.034, 19.186], [9.171, 10.97, 22.705], [0.418, 3.32, 24.71], [9.169, 4.467, 24.286], [9.329, 5.695, 20.648], [0.086, 8.468, 19.372], [3.918, 5.761, 24.66], [9.167, 2.996, 22.897], [2.349, 9.87, 17.523], [3.918, 8.569, 24.712], [7.418, 3.319, 24.715], [9.475, 0.657, 20.524], [0.531, 1.822, 21.122], [0.548, 8.562, 17.354], [9.17, 9.716, 24.288], [0.42, 8.568, 24.711], [0.42, 11.011, 24.662], [0.37, 7.01, 21.117], [2.151, 5.951, 20.521], [3.605, 0.9, 17.118], [9.343, 7.474, 14.74], [8.523, 4.382, 19.292], [8.953, 9.769, 19.188], [3.615, 4.649, 20.088], [0.418, 5.761, 24.66], [2.17, 4.466, 24.286], [8.4, 5.668, 15.45], [3.306, 9.833, 19.53], [4.535, 6.012, 16.317], [7.419, 11.009, 24.662], [3.732, 1.715, 20.869], [2.373, 2.951, 14.422], [9.171, 5.72, 22.702], [5.603, 1.57, 18.914], [2.17, 10.969, 22.705], [5.67, 5.721, 22.704], [5.67, 2.996, 22.899], [7.587, 1.51, 20.86], [5.67, 4.467, 24.287], [7.418, 7.132, 23.186], [3.306, 8.237, 16.842], [1.473, 4.76, 16.744], [0.457, 9.663, 21.015], [2.17, 2.995, 22.897], [7.375, 6.457, 21.055], [3.919, 3.32, 24.713], [3.919, 1.88, 23.188], [5.476, 5.754, 20.537], [7.42, 8.568, 24.714], [2.168, 5.72, 22.703], [2.169, 9.716, 24.287], [9.502, 2.07, 18.994], [5.826, 9.545, 17.903], [0.418, 7.131, 23.186], [5.67, 9.717, 24.288], [0.418, 1.88, 23.187], [2.169, 8.247, 22.895], [3.919, 11.01, 24.663], [6.975, 6.271, 13.92], [3.936, 6.991, 21.091], [4.029, 2.934, 19.112], [0.566, 4.72, 19.965], [7.418, 1.881, 23.188], [3.918, 7.132, 23.186], [7.412, 2.608, 19.114], [5.795, 0.932, 16.491], [5.342, 7.674, 12.007], [1.338, 5.061, 12.477], [9.447, 5.241, 17.054], [7.658, 6.027, 18.193], [7.408, 8.305, 14.573], [1.834, 7.135, 19.001], [5.467, 10.192, 20.171], [7.98, 5.452, 12.142], [2.069, 2.79, 18.525], [1.46, 2.242, 8.983], [7.633, 1.88, 17.275], [4.558, 3.391, 17.062], [0.434, 7.524, 13.416], [9.657, 0.452, 16.959], [5.778, 6.759, 18.815], [4.34, 6.707, 13.91], [1.71, 6.812, 16.859], [2.152, 2.241, 16.372], [8.807, 0.906, 12.89], [9.418, 4.746, 14.004], [0.974, 4.489, 14.635], [6.818, 4.636, 16.394], [1.32, 10.773, 16.06], [4.866, 4.304, 14.534], [6.228, 1.555, 13.9], [5.385, 8.458, 15.074], [7.325, 7.285, 16.524], [4.259, 2.63, 13.084], [5.953, 4.001, 19.615]]}, "run_times": ["melt and quench of 2 cells with the learned potential PET-MAD, 64 runs (174 atoms): 2,218 to 4,965 s each on 4 vCPUs (AMD EPYC, Intel Xeon).", "r²SCAN relaxation, 128 runs (174 atoms): 149 to 1,180 s each on 16 vCPUs (AMD EPYC, Intel Xeon).", "HSE06 single point, 4 runs (174 atoms): 470 to 795 s each on 16 vCPUs (AMD EPYC, Intel Xeon)."]}